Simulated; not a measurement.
{"formula": "MgNb4VO12", "space_group": "P1", "property": "relaxed structure and formation energy", "method": {"name": "r²SCAN+U (U = 1 eV on V)", "program": "dft", "known_error": "On oxides and halides with a U in our tests, it missed measured formation enthalpies by 0.03 eV per atom and volumes by 1% on average. Its competing phases and elements may have used any of our builds. Put on one zero, their energies agreed within 0.13 meV per atom in nine of ten, but about one magnetic run in fifty ended in another state."}, "notes": ["A learned potential took the relaxation's first steps, and DFT finished it. No distortion of lower symmetry was looked for, except any that an order of spins or orbitals brings, so the crystal may be unstable against one.", "The hull is built from a list of measured and predicted phases of these elements, in the same method. Most of those were relaxed by a learned potential and then loosely by DFT, which in a few left the potential's cell as it was.", "The energies of the metals with a U, and of O₂, F₂ and Cl₂, each have a shift that is fitted to measured formation enthalpies.", "A label such as Nb1 counts that element's sites, in the structure's order.", "The formation energy is relative to hcp Mg, bcc Nb, V's fitted energy and O₂'s fitted energy.", "The relaxed crystal is itself among the listed phases, one from the Materials Project.", "In our tests on oxides, the gap in r²SCAN with a U missed measured ones by 0.5 eV on average, and was about as often too wide as too narrow.", "r²SCAN+U can choose the wrong magnetic order, or give one to a crystal that really has none."], "structure": {"cell": {"a": 5.203, "b": 5.625, "c": 7.553, "alpha": 84.74, "beta": 89.67, "gamma": 90.06}, "sites": [["Mg", "1a", 0.0003, 0.001, 0.0002], ["Nb", "1a", 0.0161, 0.5712, 0.2968], ["Nb", "1a", 0.4916, 0.0929, 0.7801], ["Nb", "1a", 0.5098, 0.0942, 0.2811], ["Nb", "1a", 0.9879, 0.5695, 0.7992], ["V", "1a", 0.997, 0.993, 0.4924], ["O", "1a", 0.1013, 0.6374, 0.5546], ["O", "1a", 0.1804, 0.2953, 0.8732], ["O", "1a", 0.1793, 0.9404, 0.2443], ["O", "1a", 0.2879, 0.8354, 0.864], ["O", "1a", 0.3136, 0.419, 0.2521], ["O", "1a", 0.3647, 0.1152, 0.5485], ["O", "1a", 0.6379, 0.1095, 0.0495], ["O", "1a", 0.6882, 0.4198, 0.7564], ["O", "1a", 0.7031, 0.827, 0.3657], ["O", "1a", 0.8154, 0.9354, 0.7471], ["O", "1a", 0.815, 0.2977, 0.3666], ["O", "1a", 0.906, 0.6419, 0.0547]], "relaxed_in": "r²SCAN+U (U = 1 eV on V)", "before_relaxation": {"source": "a calculated one from the Materials Project", "space_group": "P1", "cell": {"a": 5.294, "b": 5.734, "c": 7.669, "alpha": 84.69, "beta": 89.68, "gamma": 89.81}, "sites": [["Mg", "1a", 0, 0, 0], ["Nb", "1a", 0.0162, 0.5698, 0.2989], ["Nb", "1a", 0.4901, 0.0915, 0.7803], ["Nb", "1a", 0.5096, 0.0934, 0.2794], ["Nb", "1a", 0.9835, 0.5677, 0.801], ["V", "1a", 0.9994, 0.9944, 0.4935], ["O", "1a", 0.0956, 0.6366, 0.5564], ["O", "1a", 0.177, 0.2946, 0.8728], ["O", "1a", 0.1827, 0.9413, 0.2435], ["O", "1a", 0.2873, 0.8374, 0.8635], ["O", "1a", 0.3145, 0.419, 0.2556], ["O", "1a", 0.3685, 0.1147, 0.5483], ["O", "1a", 0.6387, 0.11, 0.049], ["O", "1a", 0.6856, 0.4199, 0.7592], ["O", "1a", 0.7061, 0.8308, 0.3644], ["O", "1a", 0.8143, 0.9365, 0.7484], ["O", "1a", 0.8172, 0.2987, 0.3644], ["O", "1a", 0.9097, 0.6443, 0.0558]]}}, "values": {"formation_energy_eV_per_atom": -2.907, "energy_above_hull_meV_per_atom": 76, "band_gap_eV": 1.08, "density_g_per_cm3": 4.82, "volume_Å3_per_atom": 12.23, "magnetic_order": "antiferromagnetic", "kind_of_order_is_decided_in_this_method": true, "net_moment_μB_per_formula_unit": 0.0, "dimensions_of_bonding": 3, "is_polar": true, "nearest_neighbours_Å": {"Nb–O": 1.81, "Mg–O": 2.03, "V–O": 2.07}, "neighbours": {"Mg": "6 O at 2.03 to 2.21 Å [MgO₆ octahedron, angles 77 to 107°]", "Nb1, Nb2 and Nb4": "6 O at 1.81 to 2.26 Å [NbO₆ octahedron, uneven bonds, angles 73 to 102°]", "Nb3": "6 O at 1.86 to 2.17 Å [NbO₆ octahedron, uneven bonds, angles 79 to 100°]", "V": "6 O at 2.07 to 2.14 Å [VO₆ octahedron, angles 79 to 105°]", "O1 and O11": "2 Nb at 1.89 to 2.10 Å and 1 V at 2.09 to 2.11 Å", "O2, O4 and O7": "2 Nb (1 at 1.86 to 1.88 and 1 at 2.13 to 2.25 Å) and 1 Mg at 2.03 to 2.08 Å", "O3 and O10": "2 Nb (1 at 1.93 to 1.96 and 1 at 2.24 to 2.25 Å), 1 Mg at 2.07 to 2.21 Å and 1 V at 2.14 Å", "O5 and O8": "2 Nb (1 at 1.81 to 1.82 and 1 at 2.09 to 2.10 Å) (145° apart)", "O6 and O9": "2 Nb (1 at 1.87 and 1 at 2.17 to 2.26 Å) and 1 V at 2.07 to 2.09 Å", "O12": "2 Nb at 1.93 and 2.05 Å and 1 Mg at 2.08 Å"}, "shortest_distances_of_other_pairs_Å": {"Nb–V": 2.91, "Mg–Nb": 2.98, "Mg–V": 3.71, "Nb–Nb": 3.73}, "lowest_mixture_of_other_formulas": [{"formula": "MgNb2O6", "space_group": "Pbcn", "share_of_atoms": 0.5, "formation_energy_eV_per_atom": -3.091, "structure_is_from": "the Materials Project"}, {"formula": "Nb2VO6", "space_group": "P2_1/c", "share_of_atoms": 0.5, "formation_energy_eV_per_atom": -2.875, "structure_is_from": "our own calculations"}], "energy_above_that_mixture_meV_per_atom": 76}, "notes_on_the_results": {"notes": ["Through its 6 O, Mg shares a face with 1 Nb, edges with 3 Nb, and corners with 3 Nb and 2 V. Through its 6 O, each Nb shares faces with 0 to 1 Mg and 0 to 1 V, edges with 0 to 2 Mg and 0 to 2 V, and corners with 0 to 2 Mg, 6 Nb (Nb–O–Nb 136 to 147°) and 0 to 2 V. Through its 6 O, V shares a face with 1 Nb, edges with 3 Nb, and corners with 2 Mg and 3 Nb.", "Another structure of this formula, one from the Materials Project in space group P1 too but with its atoms arranged differently, lies 11 meV per atom below the crystal. That structure has a formation energy of −2.918 eV per atom and 12.1 Å³ per atom, and is listed with 18 atoms in its primitive cell. On its own mesh of k-points, that structure's gap is 0.4 eV in r²SCAN+U (a full calculation may find another magnetic order, and a gap that differs by about 1 eV).", "Occupations of the d shells' natural orbitals, out of 1 for each spin, with U = 1 eV on V: V, majority 0.96, 0.94, 0.85, 0.17, 0.16 and minority 0.15, 0.14, 0.05 × 3.", "Whether the band gap is direct is left open, since the calculated cell, of 36 atoms, is nearly 4 copies of a smaller one, whose bands it folds together."]}, "run_times": {"relaxation_and_ground_state": ["The learned potential PET-OMat, first guess at the structure, which DFT may not use (18 atoms): 10 s on 4 vCPUs (Intel Xeon).", "r²SCAN+U single point, 17 runs: from 10 s (18 atoms, 48 k-points, spin-polarised) to 1.7 min (36 atoms, 96 k-points, spin-polarised) on 16 vCPUs, summing to 9.1 min.", "r²SCAN+U relaxation (18 atoms, 80 k-points, spin-polarised, 6 steps): 54 s on 16 vCPUs (Intel Xeon).", "r²SCAN+U single point with band energies, 2 runs (36 atoms, 96 k-points, spin-polarised): 2.7 min (bands at 68 k-points) and 3.2 min (bands at 125 k-points) on 16 vCPUs (AMD EPYC).", "Together these used 4.3 vCPU-hours."]}}